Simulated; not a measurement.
{"step": "SiH3N(CH3)2* → SiH2N(CH3)2* + H*", "covered_by": "Si*, 12 in the cell, or 7.6 a nm²", "face": "IrSi(011)", "about": "Part of a network of reactions for the thermal atomic layer deposition of IrSi on itself. The slab was cut from the crystal at rev-vdW-DF2's lattice (a = 5.556, b = 3.295, c = 6.265 Å), and is 7.4 Å thick, with its lowest 50% of atoms held and Si outermost. In rev-vdW-DF2 it had the lowest surface energy, by only 1 to 3%, of 38 endings of 9 low-index faces that aren't polar, each in its smallest cell, at chemical potentials midway between those of the film's equilibria with its two neighbouring solids. In rev-vdW-DF2's tests of this slab with Cl, CO and an adatom, a finer k-mesh than the energies' moved an energy of adsorption by up to 0.03 eV (1.6%), and more held layers by 0.07 eV (4.1%), where the percentages are of those energies' mean size.", "method": "Plane-wave PAW DFT in our DFT code. rev-vdW-DF2 made the structures and vibrations, from starts that learned potentials proposed, and r²SCAN+rVV10, optB88-vdW and RPBE are single points on those structures. optB88-vdW is close kin to rev-vdW-DF2, so their agreement shows little. RPBE has no dispersion, so it binds large fragments too weakly, to the slab and to each other. A star marks what is adsorbed. Energies are electronic, with no zero-point energy unless they say so. PET-MAD ran with D3 dispersion. The slab is Ir48Si48, with its lowest 48 atoms held, in a cell of 1.57 nm² by 25 Å, with a dipole correction. Its k-mesh is 2×2 shifted for structures and 2×2 shifted for energies, which are extrapolated from a Gaussian smearing of 0.2 eV. Each energy had a search for lower electronic states. rev-vdW-DF2's also tested for a magnet, and the other methods have spin only where it found one. In a bond or a structure the slab's atoms are marked (s) and the layer's (l), and z is from the slab's highest atom under the layer alone. Atoms count as bonded within 1.22 times the sum of their covalent radii plus 0.1 Å, and hollows of different stacking aren't told apart. Wavenumbers are with the slab held still, so by the reduced mass the stretch of a bond to one of its atoms is too low, by up to about half where that atom is much the lighter. The layer is held still too, so the stretch of a heavy atom's bond to one of its light atoms can be several times too low. The layer serves as the surface. Its atoms stay near their places in the lowest arrangement found in which all touch the slab, and none of the slab's moves by over about 1.8 Å. Each energy is taken against that layer alone. Whatever the equation names is added to the whole layer. Whether such a layer would form, or last at a process's temperature, isn't tested here. Each reactant and product is at its lowest found, in a cell of its own with the whole layer. But SiH3N(CH3)2* was sought by landing the free molecule, so a lower form may lie behind a barrier. A path may pass through such a form, and the values still count from the given one.", "the_layer_alone_in_rev-vdW-DF2": {"copies_by_their_bonds": {"Si to 2 Ir and 1 Si": 8, "Si to 2 Ir": 4}, "contacts_of_bonding_length_between_copies": {"Si–Si": 12}}, "search": "The learned potential PET-MAD began 18 scans and 40 guesses with the bonds half made, and refined the lowest. DFT tried 2 of its lowest paths, and a lower one may exist. Moves between sites are taken to be faster than the step.", "known_errors": ["Against 15 barriers of small molecules on Ru, Rh, Ir and NiAl, derived from measurements (three are those of functionals that match molecular beams, one of them RPBE), the mean absolute error was 0.41 eV (46% of the mean size) in rev-vdW-DF2, 0.50 (55%) in r²SCAN+rVV10, 0.35 (39%) in optB88-vdW and 0.16 (18%) in RPBE. On average rev-vdW-DF2 put the 7 from the gas 0.56 eV (77%) too low, the 5 splittings on the surface 0.29 eV (31%) too low and the 3 recombinations 0.28 eV (22%) too high. In rev-vdW-DF2, 29 differences between them of over 0.2 eV (0.87 on average) were 58% off, and 86% had the right sign. So rev-vdW-DF2 missed our pass mark (0.2 eV and 25%, with differences under 50% off and 85% right in sign). RPBE met it. Trends between faces are barely tested. No measured case had a halogen, a precursor or a large ligand, or was on Mo or a silicide.", "That check is of clean faces. Among spectators only two values were checked, water's binding among O on Ru and CO's barrier to burning among O on Rh (with 0.44 of a layer, against the measured 0.5), and the mean absolute error was 0.18 eV (20% of the mean size) in rev-vdW-DF2, 0.33 (37%) in r²SCAN+rVV10, 0.18 (21%) in optB88-vdW and 0.27 (30%) in RPBE. These are too few for a pass.", "A lower arrangement may exist. A fragment that is no step's reactant has seldom had such a start.", "Of 161 random states and tops on covered faces, a search twice as long from another seed found one lower by over 0.1 eV for 29 (18%), by 1.12 eV at most, and only a higher one for 25. It found one for 1 of the 2 that had none.", "In 14 random cases with no spin in the narrower cells, VASP's r²SCAN+rVV10 gave the saddles' heights over their two ends within 0.008 eV of this program's on average (1.0% of their mean size), and 0.04 eV at worst."], "outcome": "The top is a saddle that was converged on DFT's forces, with a negative curvature along its mode. DFT relaxations from its two sides gave the structures before and after it. Those could stop at 0.05 eV/Å, so either may be a shelf and no true minimum.", "top_above_the_reactants_eV": {"covered": {"rev-vdW-DF2": 0.27, "r²SCAN+rVV10": 0.23, "optB88-vdW": 0.37, "RPBE": 0.24, "range": "0.14 eV, 50% of their mean size (0.14 eV without RPBE)"}, "clean": {"rev-vdW-DF2": 0.06, "r²SCAN+rVV10": 0.07, "optB88-vdW": 0.09, "RPBE": 0.13}}, "top_above_the_free_molecule_eV": {"covered": {"rev-vdW-DF2": -0.71, "r²SCAN+rVV10": -0.86, "optB88-vdW": -0.65, "RPBE": 0.3, "range": "1.16 eV, 184% of their mean size (0.21 eV without RPBE)", "signs": "differ, but only by RPBE's"}, "clean": {"rev-vdW-DF2": -1.43, "r²SCAN+rVV10": -1.68, "optB88-vdW": -1.39, "RPBE": -0.22}}, "rise_of_the_top_from_the_clean_face_eV": {"rev-vdW-DF2": 0.72, "r²SCAN+rVV10": 0.82, "optB88-vdW": 0.74, "RPBE": 0.52, "range": "0.30 eV, 43% of their mean size (0.10 eV without RPBE)", "signs": "agree"}, "rates": {"about": "By transition-state theory, at kT/h over the highest in free energy of the top and the two sides, with no tunnelling, diffusion or count of equivalent paths. Where two fragments meet, a constant is per site, and is to be multiplied by both coverages. The adsorbate's atoms vibrate harmonically on a rigid slab, with imaginary modes and those under 50 cm⁻¹ raised to that, which understates the entropy of what is loosely bound. They leave out the layer's own vibrations and the entropy of its arrangements. The products apart have no energy here, so no rise to them is counted.", "°C": [200, 300, 400], "forward": {"rev-vdW-DF2_zero_point_change_to_the_top_eV": -0.06, "rev-vdW-DF2_prefactor_over_the_top_at_300_°C_per_s": "9.0e+11", "log10_rate_constant_per_s": {"rev-vdW-DF2": [9.7, 10.1, 10.3], "r²SCAN+rVV10": [10.2, 10.5, 10.7], "optB88-vdW": [8.7, 9.3, 9.7], "RPBE": [10.0, 10.3, 10.6], "range": [1.5, 1.2, 1.0], "range_without_RPBE": [1.5, 1.2, 1.0]}}, "from_the_gas": {"about": "Of an ideal gas that is trapped at every collision, and then either leaves or takes this step, on 15 sites a nm².", "collisions_per_site_and_s_at_10_Pa": [9300.0, 8500.0, 7800.0], "log10_chance_per_collision": {"rev-vdW-DF2": [0.0, -0.2, -0.7], "r²SCAN+rVV10": [0.0, 0.0, -0.1], "optB88-vdW": [-0.1, -0.4, -1.0], "RPBE": [-9.3, -8.6, -8.1], "range": [9.3, 8.6, 8.0], "range_without_RPBE": [0.1, 0.4, 0.9]}}}, "in_rev-vdW-DF2": {"apart": {"SiH3N(CH3)2*": "N to 1 Si", "H*": "H to 1 Si"}, "along_the_path": {"before": {"eV_against_the_top_on_the_structures_mesh": -0.24, "parting_Si10–H13_Å": 1.49, "bonded": "N to 1 Si"}, "top": {"eV_against_the_top_on_the_structures_mesh": 0.0, "parting_Si10–H13_Å": 1.61, "bonded": "N to 1 Si; Si to 1 Si"}, "after": {"eV_against_the_top_on_the_structures_mesh": -1.13, "parting_Si10–H13_Å": 3.9, "bonded": "N to 1 Si; Si to 1 Si; H to 1 Si"}}, "at_the_top": {"bonds_to_the_slab_Å": {"N5–Si(l)": [1.97], "Si10–Si(l)": [2.74]}, "own_bonds_Å": {"C1–N5": 1.49, "N5–C6": 1.49, "N5–Si10": 1.89, "Si10–H11": 1.5, "Si10–H12": 1.5, "Si10–H13": 1.61}, "bader_charge_e": -0.29, "bader_charges_e": {"C1": 0.27, "N5": -1.5, "C6": 0.28, "Si10": 2.34}, "work_function_eV": {"the_layer_alone": 4.72, "with_it": 4.04}, "wavenumbers_cm-1": "122i 60 84 115 201 220 246 275 313 337 355 439 526 624 717 771 858 915 963 996 1075 1097 1144 1197 1231 1379 1406 1420 1430 1441 1447 2072 2131 2926 2934 3002 3002 3011 3041", "structure_Å": "C1 0.00 0.00 3.82; H2 0.17 0.15 4.90; H3 -0.82 -0.71 3.68; H4 -0.28 0.96 3.36; N5 1.24 -0.53 3.19; C6 1.64 -1.80 3.87; H7 1.83 -1.61 4.94; H8 2.55 -2.19 3.40; H9 0.84 -2.54 3.76; Si10 2.60 0.78 3.12; H11 3.70 -0.09 3.66; H12 2.32 1.79 4.19; H13 3.45 1.32 1.85; Si(l) 0.88 -0.89 1.28; Si(l) 1.14 1.88 1.07"}}, "notes": ["SiH3N(CH3)2* is taken as it lands from the gas, with no full bond from its Si to the slab. A form with one may be much lower, and may be the one in which it lands on another face.", "On the clean face, the saddle's mode hardly changes the reacting Si–H distance, so it's mainly another motion, such as a turn, a slide or an approach to the slab."], "doubts": ["Some of these results are doubtful; see the notes after them."], "notes_on_the_results": {"doubts": ["SiH3N(CH3)2* on the clean face has a pose 0.61 eV lower in rev-vdW-DF2 that counts as broken, though its Si–H distance is only 2.02 Å, so its energy depends on where a bond is taken to end.", "In rev-vdW-DF2 1 of 5 starts of SiH3N(CH3)2* on the clean face didn't stay as they were. The lowest of those became SiH2N(CH3)2* + H*, 0.61 eV below the given state, which may be short-lived.", "On PET-MAD 19 of 112 starts of SiH3N(CH3)2* on the clean face broke up, so it may split as it lands. Its state is only the lowest that stayed whole."]}, "run_times": ["a search for a fragment's layers with the learned potential PET-MAD (132 atoms): 5,184 s on 16 vCPUs (AMD EPYC).", "anneals by molecular dynamics, and relaxations with a learned potential, and not DFT (108 atoms): 85 s on one shared H100.", "relaxations with a learned potential, and not DFT (108 atoms): 2 s on one shared H100.", "rev-vdW-DF2 relaxation of a slab in our DFT code, 5 runs (108 atoms): 106 to 162 s each on 16 vCPUs (AMD EPYC, Intel Xeon).", "rev-vdW-DF2 single point on a slab in our DFT code, with a search for lower electronic states, 4 runs (108 to 121 atoms): 108 to 373 s each on 16 vCPUs (AMD EPYC, Intel Xeon).", "a search for a fragment's poses with the learned potential PET-MAD (121 atoms): 1,061 s on 16 vCPUs (AMD EPYC).", "a search for a step's saddles with the learned potential PET-MAD (121 atoms): 1,656 s on 16 vCPUs (AMD EPYC).", "rev-vdW-DF2 search for a saddle and its ends in our DFT code, with the learned potential PET-MAD choosing the steps (121 atoms): 974 s on 16 vCPUs (AMD EPYC).", "r²SCAN+rVV10 single point on a slab in our DFT code, with a search for lower electronic states, 2 runs (108 to 121 atoms): 137 to 274 s each on 16 vCPUs (AMD EPYC, Intel Xeon).", "optB88-vdW single point on a slab in our DFT code, with a search for lower electronic states, 2 runs (108 to 121 atoms): 44 to 64 s each on 16 vCPUs (AMD EPYC, Intel Xeon).", "RPBE single point on a slab in our DFT code, with a search for lower electronic states, 2 runs (108 to 121 atoms): 56 to 66 s each on 16 vCPUs (AMD EPYC, Intel Xeon).", "rev-vdW-DF2 force constants of an adsorbate by finite differences in our DFT code, 3 runs (121 atoms): 602 to 2,909 s each on 16 vCPUs (Intel Xeon)."]}